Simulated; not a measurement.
{"formula": "YV0.875Al0.125O3", "space_group": "Pnma", "property": "random alloy", "of": {"alloy": "YV1-xAlxO3", "x": 0.125}, "method": {"name": "r²SCAN+U (U = 1 eV on V) on a special quasirandom cell of 80 atoms, at 0 K and without the entropy of mixing; the gap is HSE06's without spin–orbit coupling, from that cell's highest filled level to its lowest empty one", "program": "The DFT code, and icet 4.0 for the arrangement", "known_error": "In our tests on seven magnetic oxides of Ti or V, HSE06's gap was 0.9 to 2.2 eV wider than the measured one."}, "notes": ["The gap is that of one small arrangement, whose outermost levels may lie on a few atoms, so it can differ in a larger cell.", "In our tests two codes' mixing energies differed by up to 1.3 meV per atom, which here would be 0.06 eV in the interaction parameter.", "r²SCAN+U can choose the wrong magnetic order for an end member, or give one to a crystal that really has none.", "The cell holds only 2 Al atoms, so it is a rough stand-in for a random alloy.", "The distances are means over each shared site's 6 nearest atoms.", "The formation energy is relative to hcp Y (ferromagnetic in r²SCAN, unlike the real metal; the moments lower that metal by about 40 meV per Y atom), V's fitted energy, fcc Al and O₂'s fitted energy."], "structure": {"cell": {"a": 5.646, "b": 7.512, "c": 5.262}, "sites": [["Y", "4c", 0.0699, 0.25, 0.4816], [{"V": 0.875, "Al": 0.125}, "4a", 0, 0, 0], ["O", "4c", 0.459, 0.25, 0.6103], ["O", "8d", 0.1904, 0.5554, 0.696]], "relaxed_in": "r²SCAN+U", "starting_structure": "one between the relaxed YVO3 and YAlO3, both begun in the structure of YVO3, which is a measured one from the Crystallography Open Database"}, "values": {"band_gap_eV": 2.41, "mixing_energy_meV_per_atom": 4.5, "interaction_parameter_eV_per_shared_site": 0.206, "formation_energy_eV_per_atom": -3.338, "net_spin_moment_μB_per_atom": 0.35, "mean_sizes_of_spin_moments_in_atomic_spheres_μB": {"V": 1.52}, "density_g_per_cm3": 5.5, "volume_Å3_per_atom": 11.16, "volume_above_vegards_law_percent": 0.1, "mean_nearest_neighbour_distances_Å": {"V–O": 2.02, "Al–O": 1.94}}, "ground_state": {"method": "r²SCAN+U", "program": "dft", "energy_above_hull_meV_per_atom": 4}, "notes_on_the_results": {"notes": ["The cell's spins were started in the ferromagnetic order that was found for YVO3, with its ions' orbitals filled as in the end members. No other start was tried, so a lower state may exist, and a real alloy's spins may be disordered. The mixing energy is taken from each end member's own lowest state, which for YAlO3 has no moments.", "The structure is the supercell's average, in YVO3's symmetry, and the atoms lie up to 0.10 Å from its sites. A learned potential took the relaxation's first steps, and DFT finished it."]}, "run_times": {"this_property": ["r²SCAN+U single point, 12 runs (20 atoms): from 7 s (90 k-points, light settings) to 74 s (192 k-points, spin-polarised) on 4 vCPUs, summing to 6.8 min.", "r²SCAN+U single point, 21 runs (spin-polarised): from 14 s (20 atoms, 90 k-points, light settings) to 2.0 min (40 atoms, 48 k-points, light settings) on 16 vCPUs, summing to 20 min.", "r²SCAN+U search for the lowest filling of the orbitals, 2 runs (20 atoms, 18 k-points, spin-polarised, light settings): 43 s to 5.8 min each on 4 vCPUs (Intel Xeon).", "r²SCAN+U relaxation, 2 runs (20 atoms, spin-polarised): 73 s (90 k-points, 4 steps) and 84 s (36 k-points, 8 steps) on 4 vCPUs.", "r²SCAN+U relaxation (40 atoms, 24 k-points, spin-polarised, 5 steps): 6 s on one H100 GPU.", "r²SCAN+U single point with band energies (20 atoms, 200 k-points, bands at 118 k-points, spin-polarised): 41 s on 16 vCPUs (AMD EPYC).", "r²SCAN+U single point with band energies (20 atoms, 200 k-points, bands at 24 k-points, spin-polarised): 64 s on 4 vCPUs (Intel Xeon Platinum 8375C).", "The learned potential PET-MAD, first guess at the structure, which DFT may not use (20 atoms): 12 s on 4 vCPUs (AMD EPYC).", "r²SCAN single point, 3 runs (20 atoms): from 13 s (200 k-points) to 26 s (54 k-points, spin-polarised) on 4 vCPUs (Intel Xeon), summing to 54 s.", "r²SCAN relaxation (20 atoms, 54 k-points, 5 steps): 6 s on 16 vCPUs (Intel Xeon).", "r²SCAN relaxation (20 atoms, 36 k-points, 6 steps): 27 s on 4 vCPUs (Intel Xeon).", "r²SCAN single point with band energies, 2 runs (20 atoms, 200 k-points): 8 s (bands at 12 k-points) and 14 s (bands at 80 k-points) on 16 vCPUs (Intel Xeon).", "The learned potential PET-OMat, relaxations of the shaken end members, with the choice of their supercell (80 atoms): 57 s on 4 vCPUs (AMD EPYC).", "icet and the learned potential PET-OMat, search for a special quasirandom structure, and its relaxation to start DFT from (80 atoms): 26 s on 4 vCPUs (Intel Xeon).", "r²SCAN+U relaxation, with its SCF unconverged (80 atoms, 3×3×3 k-mesh, spin-polarised): 39 min on 16 vCPUs (Intel Xeon).", "r²SCAN+U relaxation, unconverged (80 atoms, 3×3×3 k-mesh, spin-polarised, 6 steps): 3.4 h on 32 vCPUs (Intel Xeon).", "r²SCAN+U relaxation, unconverged (80 atoms, 3×3×3 k-mesh, spin-polarised, 6 steps): 24 min on 16 vCPUs (Intel Xeon).", "r²SCAN+U relaxation (80 atoms, 3×3×3 k-mesh, spin-polarised, 4 steps): 7.6 min on 16 vCPUs (Intel Xeon).", "r²SCAN+U single point (80 atoms, 48 k-points, spin-polarised): 9.3 min on 16 vCPUs (Intel Xeon).", "r²SCAN+U single point with band energies, 2 runs (80 atoms, 48 k-points, spin-polarised): 17 min (bands at 59 k-points) and 22 min (bands at 120 k-points) on 16 vCPUs (Intel Xeon).", "HSE06 single point with band energies (80 atoms, 8 k-points, bands at 3 k-points, spin-polarised): 18 min on 32 vCPUs (Intel Xeon).", "Together these used 155 vCPU-hours and 6 s of an H100.", "Its runs, timed or not, include those on its pure end members."]}}